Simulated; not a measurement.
{"property": "binding energies and charge levels of a defect pair", "host": "silicon", "formula": "Si", "space_group": "Fd-3m", "defect": "Te on a site of Si next to an interstitial Cl", "symbol": "Te_Si–Cl_i", "method": "The defects' values and the gaps are calculated by DFT, and not measured. The main ones are the hybrid HSE06's, with r²SCAN's beside them where those were obtained. The program is the DFT code, a plane-wave PAW code, at 420 eV, with one mean-value k-point in each supercell. In every functional the cell is held at r²SCAN's lattice, and the host's sites and the distances between them are r²SCAN's. At each charge r²SCAN relaxed many starts in the small cell (sites, bonds made or broken, spins and random moves), and the best of those in the main cell. HSE06 then relaxed the best few at the charges that might be stable, with further starts where a carrier might settle on one atom. In the main cell the lowest states' energies add r²SCAN's change from that k-point to a 2×2×2 mesh. Charged cells have Kumagai and Oba's correction (Phys. Rev. B 89, 195205), by our own code, with the static permittivity. Band edges are the perfect crystal's in the same functional, a hybrid's from a coarse mesh plus r²SCAN's change to a fine one, and they aren't shifted to the measured gap. As a check of the size, r²SCAN's lowest structures were relaxed again in the large cell. There is no spin–orbit coupling, dispersion term or vibrational energy. Each run's spin is collinear and fixed. Open shells with no net spin were tried only on dangling bonds in a covalent crystal, or where some moments had turned over by themselves. Holes on separate anions were mostly tried only with parallel spins, so their net spin is undecided.", "known_error": "Against 60 measured levels of pairs, most of them in Si and none a deep one in an oxide, this method's HSE06 missed by 0.09 eV on average and by at most 0.42, so close levels or spins may be in the wrong order, and 14 of the 60 came out metastable or at or beyond a band's edge. Against 18 measured binding energies HSE06 missed by 0.21 eV on average and by at most 0.74, nearly always binding too strongly. Other functionals' values weren't checked against measurements. Levels in wide-gap oxides and nitrides are probably less sure, since they move with the share of exact exchange. The large cell moved about 95% of r²SCAN's levels and bindings by 0.09 eV or less, though it tends to move a layered host's further. Searching 61 defects again, with three times the random moves, found a lower state in HSE06 for 5 of them, by 0.2 to 0.5 eV, and at 7 of 183 stable charges.", "definitions": "The two parts are nearest neighbours of their kinds of site, and an interstitial lies beside its partner or on an atom beside it. A binding energy is the separate parts' energy less the pair's, so it's positive where they attract. At a fixed charge the parts share it in the cheapest way that their counted states allow, which may leave a hole (h⁺) or an electron (e⁻) to the crystal. At a given Fermi level each has its own stable charge, and electrons come and go at that level. A neutral defect is the lowest of its neutral state and its charged ones with their carriers given to the crystal, at the band's edge or self-trapped. Each charge has the lowest sites, shape and spin that were found for it, so a level may join states on unlike sites. Levels are thermodynamic. Stable charges, structures and unlabelled values are HSE06's. A level at or just beyond an edge is of a localised state, and may lie inside the real gap, above all where HSE06's is too narrow. Another functional's values are for the same charges, from its own valence band, and may lie outside its own gap. They're left out where no such state was obtained in it, or its lowest isn't counted. A state isn't counted if a carrier has over 30% of its weight spread on the far half of the atoms, so shallow, hydrogen-like levels are missing, and such a donor or acceptor shows as charged across the gap. Nor is one in which the host breaks down at an extreme charge, by joining its anions with more holes than the parts bring or by further atoms leaving their sites, though most that have a milder charge's shape do count, as do most pairs with v_O at +2. Such states weren't searched in full. A state's energy is its cell's less the perfect cell's, with its electrons exchanged at the valence band's top and no reservoir for its atoms. Its nearest atoms are in Å from its middle. An atom's moment is the spin in its share of the cell, which can be a neighbour's dangling bond's. A small v is a vacancy.", "notes_with_values_in_HSE06_unless_they_name_another_method": ["Some of these results are doubtful; see the notes after them."], "band_gap_eV": {"HSE06": 1.14, "r2SCAN": 0.77}, "binding_energies": {"at_fixed_charge": [{"reaction": "Te_Si(0) + Cl_i(+1) → Te_Si–Cl_i(+1)", "binding_eV": {"HSE06": 1.17, "r2SCAN": 0.92, "r2SCAN_in_the_large_cell": 0.93}}], "by_fermi_level_in_HSE06": [{"fermi_level": "the valence band's top", "reaction": "Te_Si(+2) + Cl_i(+1) + 2 e⁻ → Te_Si–Cl_i(+1)", "binding_eV": {"HSE06": -0.57}}, {"fermi_level": "mid-gap", "reaction": "Te_Si(+2) + Cl_i(+1) + 2 e⁻ → Te_Si–Cl_i(+1)", "binding_eV": {"HSE06": 0.57}}, {"fermi_level": "the conduction band's bottom", "reaction": "Te_Si(0) + Cl_i(0) → Te_Si–Cl_i(+1) + e⁻", "binding_eV": {"HSE06": 1.1}}], "between_neutral_defects_in_HSE06": {"binding_eV": {"HSE06": 1.1}, "with_their_carriers_in_the_crystal": ["Te_Si–Cl_i(+1)"]}}, "stable_charges_in_HSE06": [1], "charge_transition_levels": [], "levels_at_or_just_beyond_an_edge_in_HSE06": [{"transition": "(+3/+1)", "above_valence_band_eV": {"HSE06": -0.08, "r2SCAN": -0.27, "r2SCAN_in_the_large_cell": -0.27}, "below_conduction_band_in_HSE06_eV": 1.22}], "parts_alone": {"Te_Si": {"stable_charges_in_HSE06": [2, 1, 0], "charge_transition_levels": [{"transition": "(+2/+1)", "above_valence_band_eV": {"HSE06": 0.74, "r2SCAN": 0.4, "r2SCAN_in_the_large_cell": 0.4}, "below_conduction_band_in_HSE06_eV": 0.41}, {"transition": "(+1/0)", "above_valence_band_eV": {"HSE06": 1.01, "r2SCAN": 0.68, "r2SCAN_in_the_large_cell": 0.66}, "below_conduction_band_in_HSE06_eV": 0.13}]}, "Cl_i": {"stable_charges_in_HSE06": [1, 0], "charge_transition_levels": [{"transition": "(+1/0)", "above_valence_band_eV": {"HSE06": 1.07}, "below_conduction_band_in_HSE06_eV": 0.07}]}}, "states": [{"method": "HSE06, with r²SCAN's change to the finer mesh in its energy", "charge": 3, "stable_for_fermi_levels_eV": null, "net_spin_μB": 0, "structure": "One Cl lies between the sites, with 2 Si at 2.14 to 2.16 Å. One Te lies on a 4-fold site of Si, with 4 Si at 2.57 to 2.66 Å and 1 Cl at 3.17 Å. Those two atoms are 3.17 Å apart. Of the host's other atoms, these have drawn apart: Si–Si from 2.36 to 3.94 Å.", "energy_eV": {"HSE06": -7425.319}, "of_which_Kumagai_Oba_correction_eV": 1.239}, {"method": "HSE06, with r²SCAN's change to the finer mesh in its energy", "charge": 2, "stable_for_fermi_levels_eV": null, "net_spin_μB": 1, "structure": "One Si lies between the sites, with 1 Cl at 2.24 Å, 2 Si at 2.30 to 2.34 Å and 1 Te at 2.71 Å. One Cl lies between the sites, with 2 Si at 2.14 to 2.24 Å. One Te lies on a 4-fold site of Si, with 4 Si at 2.56 to 2.71 Å and 1 Cl at 3.14 Å. A 4-fold site of Si is empty, 1.08 Å from the Si, 1.29 Å from the Cl and 2.58 Å from the Te. Its largest moments, in μB, are 0.34 on Si and 0.10 on Te.", "energy_eV": {"HSE06": -7425.21}, "of_which_Kumagai_Oba_correction_eV": 0.621}, {"method": "HSE06, with r²SCAN's change to the finer mesh in its energy", "charge": 1, "stable_for_fermi_levels_eV": [0.0, 1.14], "net_spin_μB": 0, "structure": "One Cl lies between the sites, with 1 Si at 2.07 Å and 1 Te at 2.74 Å. One Te lies between the sites, with 6 Si at 2.54 to 3.03 Å and 1 Cl at 2.74 Å. A 4-fold site of Si is empty, 1.36 Å from the Cl and 1.47 Å from the Te. Those two atoms are 2.74 Å apart.", "energy_eV": {"HSE06": -7425.47}, "of_which_Kumagai_Oba_correction_eV": 0.207, "nearest_atoms": ["Cl -0.97 -0.88 -0.32", "Te 0.93 0.88 0.56", "Si -1.76 -1.80 -2.00", "Si 1.64 1.59 -1.76", "Si 1.65 -1.46 1.36", "Si -1.41 1.61 1.37", "Si -2.91 -2.96 -0.32", "Si 2.93 2.88 -0.25", "Si 2.94 0.02 2.64", "Si 0.07 2.91 2.65"], "next_state_found": {"method": "HSE06, with r²SCAN's change to the finer mesh in its energy", "higher_by_eV": {"HSE06": 0.15}, "net_spin_μB": 0, "structure": "One Si lies between the sites, with 3 Si at 2.40 to 2.42 Å, 1 Te at 2.50 Å and 1 Cl at 2.78 Å. One Cl lies between the sites, with 1 Si at 2.10 Å. One Te lies between the sites, with 5 Si at 2.50 to 3.21 Å and 1 Cl at 3.15 Å. A 4-fold site of Si is empty, 1.96 Å from the Si, 3.59 Å from the Cl and 1.07 Å from the Te. A 4-fold site of Si is empty, 1.48 Å from the Si, 1.36 Å from the Cl and 2.21 Å from the Te. The two empty sites are 2.36 Å apart."}}, {"method": "HSE06", "charge": 0, "stable_for_fermi_levels_eV": null, "net_spin_μB": 1, "structure": "One Si lies between the sites, with 1 Cl at 2.27 Å and 2 Si at 2.31 to 2.32 Å. One Cl lies between the sites, with 2 Si at 2.16 to 2.27 Å. One Te lies between the sites, with 7 Si at 2.55 to 3.24 Å and 1 Cl at 3.05 Å. A 4-fold site of Si is empty, 1.18 Å from the Si, 1.24 Å from the Cl and 3.36 Å from the Te. A 4-fold site of Si is empty, 2.33 Å from the Si, 2.14 Å from the Cl and 1.00 Å from the Te. The two empty sites are 2.36 Å apart. Its largest moments, in μB, are 0.12 on Si.", "energy_eV": {"HSE06": -7423.953}, "of_which_Kumagai_Oba_correction_eV": 0}], "search": {"charges_tried": [-3, -2, -1, 0, 1, 2, 3, 4, 5], "r2SCAN_relaxations_in_the_small_cell": 553, "r2SCAN_relaxations_in_the_main_cell": 35, "HSE06_relaxations": 17}, "host_crystal": {"lattice": "relaxed in r²SCAN", "primitive_cell_Å": ["0.0000 2.7221 -2.7221", "-2.7221 -2.7221 0.0000", "0.0000 2.7221 2.7221"], "atoms_Å": ["Si -2.0415 0.6805 -2.0416", "Si -0.6805 2.0416 2.0416"], "static_permittivity_in_r2SCAN_xx_yy_zz": [11.7, 11.7, 11.7], "supercells": {"small": {"atoms": 64, "nearest_image_Å": 10.9}, "main": {"atoms": 216, "nearest_image_Å": 16.3, "matrix": [[-3, -6, -3], [-3, 0, 3], [-3, 0, -3]], "k_point": [0.23, -0.23, -0.25]}, "large": {"atoms": 512, "nearest_image_Å": 21.8}}}, "notes_on_the_results": {"notes_with_values_in_HSE06_unless_they_name_another_method": ["Te_Si–Cl_i(+3) was, in r²SCAN, 0.22 eV lower with its parts further apart, which isn't counted."]}, "run_times": ["search of many r²SCAN relaxations, four at a time, in the small cell, 13 runs (64 to 65 atoms): 559 to 1,313 s each on 16 vCPUs (AMD EPYC).", "r²SCAN relaxation, in the main cell, 36 runs: 70 to 704 s each on 8 vCPUs (AMD EPYC, Intel Xeon).", "HSE06 band edges, in the primitive cell (2 atoms): 7 s on 32 vCPUs (AMD EPYC).", "r²SCAN band edges, in the primitive cell, 2 runs (2 atoms): 6 to 14 s each on 32 vCPUs (AMD EPYC).", "HSE06 relaxation, in the main cell, 18 runs: 7 to 20 s each on one H100.", "r²SCAN single point, in the main cell on 2×2×2 k-points, 20 runs: 87 to 329 s each on 16 vCPUs (AMD EPYC, Intel Xeon).", "r²SCAN single point, in the main cell, 9 runs: 64 to 153 s each on 8 vCPUs (AMD EPYC).", "r²SCAN relaxation, in the large cell: 113 s on 32 vCPUs (AMD EPYC).", "r²SCAN relaxation, in the large cell, 4 runs: 11 to 22 s each on one H100."]}